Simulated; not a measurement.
{"formula": "SrZnTeO5", "space_group": "C2/c", "property": "effective masses", "method": {"name": "r²SCAN without spin–orbit coupling or phonons, as the bare bands' conductivity masses, averaged over each edge's carriers at 300 K", "program": "The DFT code and BoltzTraP2 26.3.1", "known_error": "In our tests against HSE06 with spin–orbit coupling, r²SCAN's mean masses were 8% off for the electrons of 12 semiconductors and 13% off for the holes of nine, which were mostly too light."}, "notes": ["A carrier's mass is the harmonic mean over directions.", "The distance to the next band is the least at one k-point, among the states within 0.1 eV of the edge.", "The remaining notes are on the crystal's structure and ground state.", "The gap of an oxide of Zn, Cd, In or tetravalent Sn in r²SCAN is often half the real one."], "values": {"electron_mass_mₑ": 0.37, "electron_masses_by_direction_mₑ": {"at 12° from c": 0.4, "across that direction": 0.36}, "electron_density_of_states_mass_mₑ": 0.37, "effective_density_of_conduction_states_at_300_K_per_cm3": 5.6e+18, "conduction_bottom_at": "Γ", "distance_to_the_next_conduction_band_eV": 2.59, "hole_mass_mₑ": 2.8, "hole_masses_by_direction_mₑ": {"along b": 1.9, "along [101]": 3.0, "at 4° from [10−1]": 4.5}, "hole_density_of_states_mass_mₑ": 5.8, "effective_density_of_valence_states_at_300_K_per_cm3": 3.5e+20, "valence_top_at": "Γ", "distance_to_the_next_valence_band_eV": 0.01}, "structure": {"cell": {"a": 6.773, "b": 9.397, "c": 7.418, "beta": 113.18}, "sites": [["Sr", "4e", 0, 0.334, 0.25], ["Zn", "4e", 0, 0.6911, 0.25], ["Te", "4a", 0, 0, 0], ["O", "4e", 0, 0.0655, 0.25], ["O", "8f", 0.094, 0.1902, 0.586], ["O", "8f", 0.206, 0.4464, 0.9222]], "relaxed_in": "r²SCAN", "starting_structure": "a calculated one from the Alexandria database"}, "ground_state": {"method": "r²SCAN", "program": "dft", "energy_above_hull_meV_per_atom": 5, "magnetic_order": "none"}, "run_times": {"this_property": ["r²SCAN single point with band energies, 5 runs (16 atoms, 45 k-points): from 9 s (bands at 88 k-points) to 21 s (bands at 320 k-points) on 16 vCPUs (AMD EPYC), summing to 81 s.", "BoltzTraP2, band interpolation and Boltzmann transport (16 atoms, 6 bands, 601 irreducible k-points): 12 s on 4 vCPUs (AMD EPYC).", "Together these used 22 vCPU-minutes."]}}